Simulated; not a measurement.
{"formula": "LiTl2SnI5", "space_group": "Cmc2_1", "property": "orbital make-up of the electronic states", "method": {"name": "r²SCAN+rVV10, with Löwdin's projections of the states", "program": "our DFT code", "known_error": "In our tests on 61 crystals, our DFT code and VASP agreed within 0.05 eV on a centre and 1 point on a share nine times in ten, but another choice of orbitals often changes a share by 10 to 60% of itself, and typically moves a centre by 0.1 eV, or by 0.3 for an early metal's d and 0.7 for a metal's p."}, "notes": ["Our DFT code projects the states on free atoms' orbitals, made orthogonal by Löwdin's method, and our own script averages over energy, so counts and shares are approximate.", "A shell's centre is the mean energy of the middle 80% of its filled states, over all its element's atoms, and its marks are the means around their 10% and 90% points. Its count includes its share of the bonds, so a formally empty shell has one too.", "Energies are from the valence-band top, and states are counted down to −17 eV. A shell may have gaps between its marks, so its centre is a mean and needn't be a level. Weight in a distant band can pull a mark far out, and the centre too.", "The shares of the highest filled and the lowest empty state are means over any states that are degenerate with them. Those within 0.3 eV can differ, since a flatter band nearby can outweigh that state.", "The rest of the states lies in shells that aren't named, such as most elements' outer s, or in no orbital, as between the atoms. Most metals' empty p shells aren't projected on, so their neighbours' counts and shares take in part of that weight.", "These states are calculated without spin–orbit coupling, which would split I 5p, Sn 5p and Tl 6p.", "The remaining notes are on the crystal's structure and ground state.", "Without spin–orbit coupling, the gap in r²SCAN+rVV10 of a halide of Tl or Pb is typically about 10% too narrow.", "With spin–orbit coupling a gap in r²SCAN+rVV10 is usually too narrow, so it needn't be nearer the real one than the gap without."], "caution": "The crystal's structure or ground state is in some doubt; see the notes after the results.", "values": {"filled_shells": {"Tl 6s": {"electrons_per_atom": 2.0, "centre_eV": -4.29, "lower_mark_eV": -5.3, "upper_mark_eV": -0.9}, "Tl 6p": {"electrons_per_atom": 0.9, "centre_eV": null, "lower_mark_eV": null, "upper_mark_eV": -1.2}, "Sn 5s": {"electrons_per_atom": 2.0, "centre_eV": -5.39, "lower_mark_eV": -7.5, "upper_mark_eV": -0.3}, "Sn 5p": {"electrons_per_atom": 1.7, "centre_eV": null, "lower_mark_eV": null, "upper_mark_eV": -2.0}, "I 5p": {"electrons_per_atom": 5.3, "centre_eV": -1.86, "lower_mark_eV": -3.6, "upper_mark_eV": -0.7}}, "shares_within_0.3_eV_of_the_valence_band_top_percent": {"I 5p": 73, "Sn 5s": 21, "Tl 6s": 3, "Tl 6p": 2, "Sn 5p": 1, "the rest": 1}, "shares_within_0.3_eV_of_the_conduction_band_bottom_percent": {"Sn 5p": 59, "Tl 6p": 19, "I 5p": 8, "Tl 6s": 1, "the rest": 13}, "shares_of_the_highest_filled_state_percent": {"I 5p": 75, "Sn 5s": 22, "Tl 6s": 2, "Tl 6p": 1, "the rest": 1}, "shares_of_the_lowest_empty_state_percent": {"Sn 5p": 58, "Tl 6p": 24, "I 5p": 4, "Tl 6s": 1, "the rest": 15}}, "structure": {"cell": {"a": 4.618, "b": 20.009, "c": 14.44}, "sites": [["Li", "4a", 0, 0.0537, 0], ["Tl", "4a", 0, 0.3745, 0.1085], ["Tl", "4a", 0, 0.3942, 0.7473], ["Sn", "4a", 0, 0.297, 0.4108], ["I", "4a", 0, 0.0072, 0.6647], ["I", "4a", 0, 0.1416, 0.4246], ["I", "4a", 0, 0.1895, 0.0658], ["I", "4a", 0, 0.2103, 0.7619], ["I", "4a", 0, 0.458, 0.4008]], "relaxed_in": "r²SCAN+rVV10", "starting_structure": "a calculated one from the Alexandria database"}, "ground_state": {"method": "r²SCAN+rVV10", "program": "our DFT code", "energy_above_hull_meV_per_atom": 2, "magnetic_order": "none"}, "notes_on_the_results": {"notes": ["Part of Tl 6p lies far down, among the s bands, which pull its lower mark down to −12.2 eV, and can pull its centre too, which comes out at −3.76 eV, so neither is given as a value.", "Part of Sn 5p lies far down, among the s bands, which pull its lower mark down to −10.9 eV, and can pull its centre too, which comes out at −3.56 eV, so neither is given as a value.", "The remaining notes are on the crystal's structure and ground state.", "The crystal's relaxation moved far from the starting structure."]}, "run_times": {"this_property": ["Our DFT code, r²SCAN+rVV10 single point with density of states (18 atoms, 108 k-points, 676-point k-mesh for the density of states): 5.9 min on 16 vCPUs (Intel Xeon)."]}}